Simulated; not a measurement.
{"formula": "Li3Ag4Zn2", "space_group": "P-3m1", "property": "relaxed structure and formation energy", "method": {"name": "r²SCAN", "program": "dft", "known_error": "On alloys and other crystals with few anions or none in our tests, it missed measured formation enthalpies by 0.05 eV per atom and volumes by 1.5% on average. Its competing phases and elements may have used any of our builds. Put on one zero, their energies agreed within 0.13 meV per atom in nine of ten, but about one magnetic run in fifty ended in another state."}, "notes": ["A learned potential took the relaxation's first steps, and DFT finished it. No distortion of lower symmetry was looked for, except any that an order of spins or orbitals brings, so the crystal may be unstable against one.", "The hull is built from a list of measured and predicted phases of these elements, in the same method. Most of those were relaxed by a learned potential and then loosely by DFT, which in a few left the potential's cell as it was.", "In our tests the cohesive energies of 22 transition metals missed by 0.4 eV per atom on average, and a compound carries its elements' errors in proportion.", "The states at the Fermi level are averaged over about 0.1 eV.", "A label such as Li1 counts that element's sites, in the structure's order.", "The formation energy is relative to bcc Li, fcc Ag and hcp Zn."], "structure": {"cell": {"a": 4.41, "c": 8.221}, "sites": [["Li", "1a", 0, 0, 0], ["Li", "2d", "1/3", "2/3", 0.4437], ["Ag", "2c", 0, 0, 0.3281], ["Ag", "2d", "1/3", "2/3", 0.1112], ["Zn", "2d", "1/3", "2/3", 0.7806]], "relaxed_in": "r²SCAN", "before_relaxation": {"source": "a guess, made by putting other elements into another crystal's structure, and relaxing or resizing it with learned potentials", "space_group": "P-3m1", "cell": {"a": 4.417, "c": 8.215}, "sites": [["Li", "1a", 0, 0, 0], ["Li", "2d", "1/3", "2/3", 0.4413], ["Ag", "2c", 0, 0, 0.3281], ["Ag", "2d", "1/3", "2/3", 0.1126], ["Zn", "2d", "1/3", "2/3", 0.7807]]}}, "values": {"formation_energy_eV_per_atom": -0.164, "energy_above_hull_meV_per_atom": 2, "cohesive_energy_eV_per_atom": 2.29, "band_gap_eV": 0.0, "states_at_fermi_level_per_eV_per_atom": 0.3, "unenhanced_sommerfeld_coefficient_mJ_per_K2_per_mol_of_atoms": 0.71, "density_g_per_cm3": 6.99, "volume_Å3_per_atom": 15.38, "magnetic_order": "none", "dimensions_of_bonding": 3, "is_polar": false, "nearest_neighbours_Å": {"Ag–Zn": 2.7, "Li–Ag": 2.7, "Li–Li": 2.71}, "neighbours": {"Li1": "8 Ag (2 at 2.70 and 6 at 2.71 Å) and 6 Zn at 3.12 Å", "Li2": "3 Li at 2.71 Å, 7 Ag (3 at 2.72, 1 at 2.73 and 3 at 3.16 Å) and 4 Zn (1 at 2.77 and 3 at 3.14 Å)", "Ag1": "7 Li (1 at 2.70, 3 at 2.72 and 3 at 3.16 Å), 3 Zn at 2.70 Å and 4 Ag (1 at 2.83 and 3 at 3.11 Å)", "Ag2": "4 Zn (3 at 2.70 and 1 at 2.72 Å), 4 Li (3 at 2.71 and 1 at 2.73 Å) and 6 Ag (3 at 3.11 and 3 at 3.13 Å)", "Zn": "7 Ag (6 at 2.70 and 1 at 2.72 Å) and 7 Li (1 at 2.77, 3 at 3.12 and 3 at 3.14 Å)"}, "lowest_mixture_of_other_formulas": [{"formula": "Li3Ag3Zn2", "space_group": "R3m", "share_of_atoms": 0.444, "formation_energy_eV_per_atom": -0.176, "structure_is_by_analogy": true}, {"formula": "LiAg2Zn", "space_group": "Fm-3m", "share_of_atoms": 0.444, "formation_energy_eV_per_atom": -0.156, "structure_is_from": "the Materials Project"}, {"formula": "LiAg", "space_group": "I4_1/amd", "share_of_atoms": 0.111, "formation_energy_eV_per_atom": -0.17, "structure_is_from": "Alexandria"}], "energy_above_that_mixture_meV_per_atom": 2}, "notes_on_the_results": {"notes": ["Another structure of this formula, one from Alexandria in space group C2/m, lies 2 meV per atom above the crystal, which counts as a tie, and has nearly the same volume.", "The relaxed crystal is itself among the listed phases, one built by analogy with a form of Li₃Ag₄Al₂.", "No lower state came from starting with parallel spins."]}, "run_times": {"relaxation_and_ground_state": ["The learned potential PET-MAD, first guess at the structure, which DFT may not use (9 atoms): 11 s on 4 vCPUs (AMD EPYC).", "r²SCAN single point, 5 runs (9 atoms): from 12 s (288 k-points, light settings) to 23 s (726 k-points) on 4 vCPUs (Intel Xeon), summing to 87 s.", "r²SCAN relaxation, 2 runs (9 atoms): 7 s (375 k-points, 5 steps) and 7 s (726 k-points, 4 steps) on 16 vCPUs (Intel Xeon).", "r²SCAN single point with band energies (9 atoms, 375 k-points, bands at 208 k-points): 14 s on 16 vCPUs (Intel Xeon).", "Together these used 14 vCPU-minutes."]}}